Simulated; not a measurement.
{"formula": "Bi2GeO5", "space_group": "Cmc2_1", "property": "point defect", "of": {"defect": "Dy on Bi's site"}, "method": {"name": "r²SCAN supercell at one k-point, searched from several starting structures in PBEsol, corrected for its size, and set against HSE06's band edges, with the energies of the states that are stable or nearly so from a larger supercell of 144 atoms, with the 4f electrons of Dy held in the core, as many as Dy³⁺ has", "program": "VASP 6.6.1, with our DFT code for the band edges and the permittivity, and pydefect 0.10.1 for the correction", "known_error": "This sort of defect wasn't checked systematically, but donors' levels deeper than 0.1 eV were 0.4 eV from measured ones on average, and anion vacancies' 0.6 eV; any level at which the 4f shell of Dy gains or loses an electron is missing, and so is any charge that needs one; formation energies were 0.5 eV off for Schottky and Frenkel pairs, nearly all in halides, and a like calculation of neutral oxygen vacancies was 0.8 eV off; those tests had no larger supercell."}, "notes": ["Charges from +4 to −2 were calculated, in a supercell of 64 atoms whose images lie 9.9 Å apart. There, at one mean-value k-point, away from Γ, VASP relaxed 49 defect structures with PBEsol, and then, with r²SCAN, the best at each charge that the defect held. A relaxation stops, often at its first step in the second functional, once it is predicted to gain under 4 meV more in the first or 8 meV in the second, and that gain is counted. One that runs out of steps may have up to 50 meV left. The size correction (after Kumagai and Oba) uses a static permittivity of 21 to 41 by axis.", "The remaining notes are on the crystal's structure and ground state.", "With spin–orbit coupling a gap in r²SCAN is usually too narrow, so it needn't be nearer the real one than the gap without."], "caution": "Some of these results are doubtful; see the notes after them.", "values": {"host_band_gap_eV": 3.76, "stable_charges": [2, 0], "further_charges_may_be_stable": true, "transition_levels": [{"charges": "+2/0", "above_valence_band_eV": 0.48, "below_conduction_band_eV": 3.28}], "formation_energy_with_fermi_level_at_valence_band_top_eV": {"+2": -0.56, "0": 0.4}, "formation_energy_with_fermi_level_in_mid_gap_eV": 0.4, "growth_for_these_energies": {"favours_the_defect": "most", "chemical_potentials_from_elements_at_0_K_eV": {"Dy": -6.75, "Bi": 0.0}, "in_equilibrium_with": ["the phases into which the crystal would decompose, in its place", "solid Bi₁₂GeO₂₀ from the Materials Project", "solid Dy₂Ge₂O₇ from the Materials Project"]}}, "structure": {"cell": {"a": 15.722, "b": 5.519, "c": 5.401}, "sites": [["Bi", "8b", 0.1684, 0.2193, 0], ["Ge", "4a", 0, 0.3138, 0.4578], ["O", "4a", 0, 0.4163, 0.7719], ["O", "8b", 0.0959, 0.1682, 0.4065], ["O", "8b", 0.2481, 0.0146, 0.7236]], "relaxed_in": "r²SCAN", "starting_structure": "a calculated one from the Materials Project"}, "ground_state": {"method": "r²SCAN", "program": "our DFT code", "energy_above_hull_meV_per_atom": 9, "magnetic_order": "none"}, "notes_on_the_results": {"notes": ["Aligned by the mean electrostatic potential, HSE06's valence-band top lies 0.54 eV below r²SCAN's, and its conduction-band bottom 0.26 eV above r²SCAN's, whose gap is 2.97 eV with the supercell's settings. These values leave out spin–orbit coupling, which narrows the ground state's gap by 0.27 eV. Unless it is said below, a deep level stays put while those edges move, so its depth changes by that edge's shift.", "With r²SCAN, VASP also relaxed the states that are stable or nearly so in a larger supercell, of 144 atoms whose images lie 12.6 Å apart, and corrected them likewise. That changed their energies by +0.35 eV at +3, +0.17 eV at +2, −0.03 eV at +1, +0.01 eV at +1 with the hole trapped and +0.03 eV at 0. The results include those changes, while the structures, the relaxation that follows a capture and any other state's energy are the first cell's. Counting from the valence-band top, the first cell alone gave (+3/0) at 0.57 eV. Not all of that is settled.", "The level (+2/0) takes more than one electron at once, but there the charge +1 lies 0.07 eV higher with its hole self-trapped (and its self-interaction taken out), so near that a negative U isn't shown.", "At a charge of 0, it has 7 O at 2.24 to 2.68 Å, where Bi had 6 O at 2.17 to 2.57 Å. At a charge of +2, it has 7 O at 2.23 to 2.50 Å, where Bi had 6 O at 2.17 to 2.57 Å, and lies 0.4 Å off the site, and one O atom has moved 1.0 Å off its site. At a charge of +3, with one unpaired electron and 78% of the atoms' spin on two O, it has 9 O at 2.28 to 2.70 Å, where Bi had 6 O at 2.17 to 2.57 Å, and lies 0.6 Å off the site, and one O atom has moved 1.0 Å off its site.", "These energies put the crystal 9 meV per atom above its competing phases of other formulas, which is within the functional's error, so it is taken as level with them, which narrows the chemical potentials' range or fixes them.", "The following capture's numbers are only for information, and aren't settled, since the energy of one of its two charges isn't. At a charge of +3 the defect can capture an electron from the conduction-band bottom, which frees 3.33 eV. The atoms then move, by 6.9 amu^½ Å in mass-weighted distance, and give 1.10 eV to phonons, so the emission peaks at 2.22 eV. Of that relaxation, 0.25 eV is the correction for the cell's size, mostly for the ions' polarisation beyond it. The motion and its forces are only those within the cell. By the forces that set off that motion, the phonons' mean energy is 78 meV, and so the Huang–Rhys factor is 14. That makes the band 0.69 eV wide at half its height in the cold, and 0.73 eV at 300 K. The two states' parabolas cross 1.1 eV up, which is the classical barrier to capture without light. Any error in HSE06's gap passes into these energies.", "At a charge of +4 at least one starting structure didn't settle, or rearranged the whole cell, and is left out. The 4f electrons of Dy are held in the core, so any band edge, level or trapping that they would bring is left out.", "These further numbers aren't settled. A state at a charge of +4 isn't counted, since this method can't put a further, loosely held hole on the same footing as the trapped first one. If it is counted, then by r²SCAN's own states, at +4, +3, +2, +1 and 0, without the trapped one, (+4/+3) lies 0.21 eV above the valence-band top.", "At a charge of +3 the last hole lies on the host, is repelled by the defect, and is bound by less than the valence-band top moves from r²SCAN to HSE06, so that charge isn't counted. Whether a charge more positive than +2 is stable isn't known, since that turns on an energy that this method can't give.", "These numbers aren't settled, and are only for information. With the Fermi level at the valence-band top, the formation energy came out at −0.99 eV at a charge of +3. Counted from the valence-band top, the runs put the level (+3/+2) at 0.43 eV.", "With the Fermi level at the valence-band top, the formation energy is −0.01 eV at a charge of +1. By these runs that charge is never stable.", "O₂ is taken as no richer than at 1000 K and 1 bar, and all else is at 0 K. With the Fermi level less than 0.28 eV above the valence-band top its energy is below zero, so it would form until it had pushed the Fermi level back.", "The level (+2/0) lies inside r²SCAN's own valence band, and would leave the gap if it moved with that edge to HSE06's. By this method, the last hole at a charge of +2 is bound hardly more deeply, if at all, than one that traps itself in the perfect crystal, which gains 0.38 eV with its self-interaction avoided. So it may belong or pass to the host, and that charge may not be stable. An electron that might trap itself beside it wasn't sought. This Dy has no valence electron left to give once the defect's charge is 0, so at +2 the further holes are on the host's atoms, some of which may have formed a new bond. Only the nearest neighbours are listed, so longer bonds may be left out. In such a compound of Bi, HSE06's gap may be too wide as well as too narrow, and the levels' depths err with it. The edges' error also passes into the formation energies of charged states, and of those with a shallow or localised carrier.", "The remaining notes are on the crystal's structure and ground state.", "Learned potentials relaxed some other structures of this formula and put them higher, and DFT didn't calculate them, so one may still be lower.", "Without spin–orbit coupling, a wide gap in r²SCAN of an oxide of Bi is typically within about 10% of the measured edge of absorption."]}, "run_times": {"this_property": ["Our DFT code, r²SCAN single point (16 atoms, 36 k-points): 23 s on 4 vCPUs (Intel Xeon).", "Our DFT code, HSE06 single point with band energies (16 atoms, 24 k-points, bands at 2 k-points): 41 s on 16 vCPUs (AMD EPYC).", "Our DFT code, r²SCAN single point with band energies (16 atoms, 100 k-points, bands at 4 k-points): 21 s on 4 vCPUs (AMD EPYC).", "Our DFT code, r²SCAN DFPT Γ-point phonons, permittivity and Born charges with their ground state (16 atoms, 36 k-points, further k-points of its own for the field's response): 37 s on 16 vCPUs (AMD EPYC).", "Our DFT code, r²SCAN DFPT Γ-point phonons with their ground state (16 atoms, 200 k-points): 93 s on 16 vCPUs (AMD EPYC).", "pydefect, finite-size charge corrections, 64 runs: 1 to 5 s each on 4 vCPUs, summing to 2.4 min.", "Its runs, timed or not, include those on the perfect crystal, and any on an element, but not those behind its hull of competing phases."]}}